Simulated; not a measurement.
{"material": "InAs/Hg₀.₁₂₅Cd₀.₃₁₂₅Mg₀.₅₆₂₅Se on InAs(110)", "family": "junctions between semiconductors of different families", "design": {"substrate": "InAs", "face": "110", "first": "InAs", "second": "Hg0.125Cd0.3125Mg0.5625Se"}, "junction": "InAs/Hg₀.₁₂₅Cd₀.₃₁₂₅Mg₀.₅₆₂₅Se on InAs(110)", "substrate": "InAs", "face": "110", "method": "VASP. Each layer is strained to the substrate's lattice and relaxed in r²SCAN+rVV10. Its band edges are HSE06's, plus the shift that spin–orbit coupling gives the valence edge in r²SCAN. A superlattice of the two, relaxed in r²SCAN, lines them up. An alloy's conduction edge is the centre of its lowest unfolded valley. Its valence edge comes from the centre of its cell's three top levels, split again by the standard three-band formula, with its parents' calculated splitting under this strain and the cell's own strength of spin–orbit coupling.", "check_against_measurements": {"summary": "Against 14 measured junctions between families, the barrier for holes missed by 0.38 eV on average and by up to 0.75. Ten have germanium or its tin alloy as one side, six of them from one laboratory, and all ten steps came out too large in size. Only two join a III–V to a II–VI, and both came out about 0.2 eV too small. The other two, with silicon and copper chloride, came out 0.6 eV too small, and silicon-rich layers were left out of these rules after that was seen. Ten were measured on (001), where the offset depends on the interface's make-up, and all were calculated on (110). Barriers for electrons missed by 0.34 on average, their changes were no better than predicting none, and the gaps weren't scored.", "properties": {"barrier for holes": {"bar": "missed, with values 0.38 eV off on average against a bar of 0.34, though its error in a change is 0.17 where predicting no change has 0.49", "least_change_taken_as_resolved": "0.65 eV"}}, "failed": {"barrier for electrons": "an error in a change of 0.34 eV, against a bar of 0.17 and 0.33 for predicting no change"}}, "limits": "The atoms are at rest and the interfaces abrupt. Each layer is taken as coherent and uniform, whether or not it could be grown so. This method's gaps are mostly too small, by up to about 0.3 eV in cubic III–V compounds, 0.5 in cubic II–VI ones and 0.9 in ZnO, so it can close a narrow gap that is really open. Real interfaces between families mix and dope each other, which is left out. Against the centre of the top levels in cells of 256 atoms, in r²SCAN without spin–orbit coupling, an alloy's valence edge was mostly within 0.04 eV, but up to 0.12 too low in alloys of very unlike anions, whose highest, partly localised level lay up to 0.18 above it. The small cell also mixes the valleys, so the conduction edge can lie 0.3 eV above the cell's lowest level, and is then uncertain by about 0.1.", "definition": "A barrier is the step in energy that a carrier meets in passing from the first layer into the second, as the mean of the superlattice's two interfaces. For electrons it is the second layer's conduction edge less the first's, and for holes the first layer's valence edge less the second's.", "barriers_eV": {"HSE06": {"electrons": 0.563, "holes": 1.177}, "HSE06 with spin–orbit coupling": {"electrons": 0.563, "holes": 1.209}}, "alignment_as_calculated": "of type I, with both carriers in the first layer, though its smaller barrier is near enough to zero for the method's error to change the type", "first_layer": {"material": "InAs", "cell": "four atoms", "unstrained_a_by_Vegards_law_A": 6.086, "mean_strain_in_plane_percent": 0.0, "strain_along_growth_axis_percent": -0.0, "mean_tensile_stress_in_plane_GPa": -0.0, "mean_bond_lengths_A": {"In–As": 2.635}, "band_gap_eV": {"HSE06": 0.407, "HSE06 with spin–orbit coupling": 0.3}, "HSE06_valleys_above_conduction_edge_eV": {"Γ": [-0.0], "L": [1.19, 1.19, 1.19, 1.19], "X": [1.74, 1.74, 1.74], "Δ": [1.8, 1.8, 1.8]}, "r2SCAN_splitting_of_top_two_valence_bands_eV": 0.0, "structure_before_relaxing": {"cell_A": [[4.303, 0.0, 0.0], [0.0, 6.086, 0.0], [0.0, 0.0, 4.303]], "symbols": ["In", "As", "In", "As"], "positions_A": [[0.0, 0.0, 1.076], [0.0, 1.522, 3.228], [2.152, 3.043, 3.228], [2.152, 4.564, 1.076]]}, "structure_after_relaxing": {"cell_A": [[4.303, 0.0, 0.0], [0.0, 6.086, 0.0], [0.0, 0.0, 4.303]], "symbols": ["In", "As", "In", "As"], "positions_A": [[0.0, 0.0, 1.076], [0.0, 1.522, 3.228], [2.152, 3.043, 3.228], [2.152, 4.564, 1.076]]}}, "second_layer": {"material": "Hg0.125Cd0.3125Mg0.5625Se", "cell": "one special quasirandom structure of 32 atoms", "unstrained_a_by_Vegards_law_A": 6.019, "mean_strain_in_plane_percent": 1.11, "strain_along_growth_axis_percent": -1.15, "mean_tensile_stress_in_plane_GPa": 0.9, "mean_bond_lengths_A": {"Cd–Se": 2.656, "Hg–Se": 2.683, "Mg–Se": 2.58}, "band_gap_eV": {"HSE06": 2.147, "HSE06 with spin–orbit coupling": 2.072}, "HSE06_valleys_above_conduction_edge_eV": {"Γ": [0.0], "L": [1.66, 1.64, 1.8, 1.8], "X": [1.82, 1.83, 1.79], "Δ": [1.95, 1.96, 1.92]}, "splitting_of_top_two_valence_bands_from_its_parents_under_this_strain_eV": 0.078, "small_cells_own_highest_level_above_the_valence_edge_eV": 0.055, "structure_before_relaxing": {"cell_A": [[8.607, 0.0, 0.0], [0.0, 12.172, 0.0], [0.0, 0.0, 8.456]], "symbols": ["Cd", "Se", "Cd", "Se", "Mg", "Se", "Mg", "Se", "Hg", "Se", "Mg", "Se", "Cd", "Se", "Mg", "Se", "Mg", "Se", "Cd", "Se", "Mg", "Se", "Cd", "Se", "Mg", "Se", "Hg", "Se", "Mg", "Se", "Mg", "Se"], "positions_A": [[0.0, 0.0, 1.057], [0.0, 1.522, 3.171], [2.152, 3.043, 3.171], [2.152, 4.564, 1.057], [0.0, 0.0, 5.285], [0.0, 1.522, 7.399], [2.152, 3.043, 7.399], [2.152, 4.564, 5.285], [0.0, 6.086, 1.057], [0.0, 7.608, 3.171], [2.152, 9.129, 3.171], [2.152, 10.65, 1.057], [0.0, 6.086, 5.285], [0.0, 7.608, 7.399], [2.152, 9.129, 7.399], [2.152, 10.65, 5.285], [4.303, 0.0, 1.057], [4.303, 1.522, 3.171], [6.455, 3.043, 3.171], [6.455, 4.564, 1.057], [4.303, 0.0, 5.285], [4.303, 1.522, 7.399], [6.455, 3.043, 7.399], [6.455, 4.564, 5.285], [4.303, 6.086, 1.057], [4.303, 7.608, 3.171], [6.455, 9.129, 3.171], [6.455, 10.65, 1.057], [4.303, 6.086, 5.285], [4.303, 7.608, 7.399], [6.455, 9.129, 7.399], [6.455, 10.65, 5.285]]}, "structure_after_relaxing": {"cell_A": [[8.607, 0.0, 0.0], [0.0, 12.172, 0.0], [0.0, 0.0, 8.414]], "symbols": ["Cd", "Se", "Cd", "Se", "Mg", "Se", "Mg", "Se", "Hg", "Se", "Mg", "Se", "Cd", "Se", "Mg", "Se", "Mg", "Se", "Cd", "Se", "Mg", "Se", "Cd", "Se", "Mg", "Se", "Hg", "Se", "Mg", "Se", "Mg", "Se"], "positions_A": [[0.016, -0.054, 1.028], [0.004, 1.48, 3.195], [2.169, 3.021, 3.176], [2.23, 4.553, 1.01], [0.002, -0.05, 5.263], [0.05, 1.527, 7.303], [2.157, 3.011, 7.374], [2.215, 4.571, 5.329], [0.031, 6.089, 1.026], [0.056, 7.688, 3.169], [2.178, 9.159, 3.162], [2.218, 10.616, 1.043], [0.026, 6.075, 5.273], [0.009, 7.75, 7.335], [2.181, 9.149, 7.341], [2.156, 10.67, 5.254], [4.286, -0.01, 1.04], [4.307, 1.432, 3.162], [6.446, 3.011, 3.153], [6.404, 4.609, 1.041], [4.284, -0.02, 5.282], [4.241, 1.488, 7.366], [6.441, 2.994, 7.35], [6.413, 4.625, 5.256], [4.3, 6.107, 1.032], [4.212, 7.561, 3.163], [6.398, 9.126, 3.177], [6.393, 10.673, 0.984], [4.301, 6.096, 5.283], [4.296, 7.633, 7.358], [6.426, 9.108, 7.359], [6.436, 10.72, 5.345]]}}, "superlattice_before_relaxing": {"cell_A": [[8.607, 0.0, 0.0], [0.0, 12.172, 0.0], [0.0, 0.0, 34.043]], "symbols": ["In", "As", "In", "As", "In", "As", "In", "As", "In", "As", "In", "As", "In", "As", "In", "As", "In", "As", "In", "As", "In", "As", "In", "As", "In", "As", "In", "As", "In", "As", "In", "As", "In", "As", "In", "As", "In", "As", "In", "As", "In", "As", "In", "As", "In", "As", "In", "As", "In", "As", "In", "As", "In", "As", "In", "As", "In", "As", "In", "As", "In", "As", "In", "As", "Cd", "Se", "Cd", "Se", "Mg", "Se", "Mg", "Se", "Hg", "Se", "Mg", "Se", "Cd", "Se", "Mg", "Se", "Mg", "Se", "Cd", "Se", "Mg", "Se", "Cd", "Se", "Mg", "Se", "Hg", "Se", "Mg", "Se", "Mg", "Se", "Cd", "Se", "Cd", "Se", "Mg", "Se", "Mg", "Se", "Hg", "Se", "Mg", "Se", "Cd", "Se", "Mg", "Se", "Mg", "Se", "Cd", "Se", "Mg", "Se", "Cd", "Se", "Mg", "Se", "Hg", "Se", "Mg", "Se", "Mg", "Se"], "positions_A": [[8.607, 0.0, 1.076], [8.607, 1.522, 3.228], [2.152, 3.043, 3.228], [2.152, 4.564, 1.076], [8.607, 0.0, 5.379], [8.607, 1.522, 7.531], [2.152, 3.043, 7.531], [2.152, 4.564, 5.379], [8.607, 0.0, 9.683], [8.607, 1.522, 11.834], [2.152, 3.043, 11.834], [2.152, 4.564, 9.683], [8.607, 0.0, 13.986], [8.607, 1.522, 16.138], [2.152, 3.043, 16.138], [2.152, 4.564, 13.986], [8.607, 6.086, 1.076], [8.607, 7.608, 3.228], [2.152, 9.129, 3.228], [2.152, 10.65, 1.076], [8.607, 6.086, 5.379], [8.607, 7.608, 7.531], [2.152, 9.129, 7.531], [2.152, 10.65, 5.379], [8.607, 6.086, 9.683], [8.607, 7.608, 11.834], [2.152, 9.129, 11.834], [2.152, 10.65, 9.683], [8.607, 6.086, 13.986], [8.607, 7.608, 16.138], [2.152, 9.129, 16.138], [2.152, 10.65, 13.986], [4.303, 0.0, 1.076], [4.303, 1.522, 3.228], [6.455, 3.043, 3.228], [6.455, 4.564, 1.076], [4.303, 0.0, 5.379], [4.303, 1.522, 7.531], [6.455, 3.043, 7.531], [6.455, 4.564, 5.379], [4.303, 0.0, 9.683], [4.303, 1.522, 11.834], [6.455, 3.043, 11.834], [6.455, 4.564, 9.683], [4.303, 0.0, 13.986], [4.303, 1.522, 16.138], [6.455, 3.043, 16.138], [6.455, 4.564, 13.986], [4.303, 6.086, 1.076], [4.303, 7.608, 3.228], [6.455, 9.129, 3.228], [6.455, 10.65, 1.076], [4.303, 6.086, 5.379], [4.303, 7.608, 7.531], [6.455, 9.129, 7.531], [6.455, 10.65, 5.379], [4.303, 6.086, 9.683], [4.303, 7.608, 11.834], [6.455, 9.129, 11.834], [6.455, 10.65, 9.683], [4.303, 6.086, 13.986], [4.303, 7.608, 16.138], [6.455, 9.129, 16.138], [6.455, 10.65, 13.986], [0.016, 12.118, 18.242], [0.004, 1.48, 20.409], [2.169, 3.021, 20.39], [2.23, 4.553, 18.224], [0.002, 12.122, 22.477], [0.05, 1.527, 24.517], [2.157, 3.011, 24.587], [2.215, 4.571, 22.543], [0.031, 6.089, 18.239], [0.056, 7.688, 20.383], [2.178, 9.159, 20.376], [2.218, 10.616, 18.257], [0.026, 6.075, 22.487], [0.009, 7.75, 24.549], [2.181, 9.149, 24.555], [2.156, 10.67, 22.468], [4.286, 12.162, 18.254], [4.307, 1.432, 20.376], [6.446, 3.011, 20.367], [6.404, 4.609, 18.254], [4.284, 12.152, 22.496], [4.241, 1.488, 24.58], [6.441, 2.994, 24.563], [6.413, 4.625, 22.47], [4.3, 6.107, 18.245], [4.212, 7.561, 20.377], [6.398, 9.126, 20.391], [6.393, 10.673, 18.198], [4.301, 6.096, 22.497], [4.296, 7.633, 24.572], [6.426, 9.108, 24.573], [6.436, 10.72, 22.559], [0.016, 12.118, 26.657], [0.004, 1.48, 28.824], [2.169, 3.021, 28.804], [2.23, 4.553, 26.639], [0.002, 12.122, 30.891], [0.05, 1.527, 32.931], [2.157, 3.011, 33.002], [2.215, 4.571, 30.957], [0.031, 6.089, 26.654], [0.056, 7.688, 28.798], [2.178, 9.159, 28.791], [2.218, 10.616, 26.671], [0.026, 6.075, 30.901], [0.009, 7.75, 32.963], [2.181, 9.149, 32.969], [2.156, 10.67, 30.883], [4.286, 12.162, 26.668], [4.307, 1.432, 28.79], [6.446, 3.011, 28.781], [6.404, 4.609, 26.669], [4.284, 12.152, 30.91], [4.241, 1.488, 32.994], [6.441, 2.994, 32.978], [6.413, 4.625, 30.885], [4.3, 6.107, 26.66], [4.212, 7.561, 28.791], [6.398, 9.126, 28.805], [6.393, 10.673, 26.612], [4.301, 6.096, 30.911], [4.296, 7.633, 32.986], [6.426, 9.108, 32.987], [6.436, 10.72, 30.973]]}, "superlattice_after_relaxing": {"cell_A": [[8.607, 0.0, 0.0], [0.0, 12.172, 0.0], [0.0, 0.0, 34.043]], "symbols": ["In", "As", "In", "As", "In", "As", "In", "As", "In", "As", "In", "As", "In", "As", "In", "As", "In", "As", "In", "As", "In", "As", "In", "As", "In", "As", "In", "As", "In", "As", "In", "As", "In", "As", "In", "As", "In", "As", "In", "As", "In", "As", "In", "As", "In", "As", "In", "As", "In", "As", "In", "As", "In", "As", "In", "As", "In", "As", "In", "As", "In", "As", "In", "As", "Cd", "Se", "Cd", "Se", "Mg", "Se", "Mg", "Se", "Hg", "Se", "Mg", "Se", "Cd", "Se", "Mg", "Se", "Mg", "Se", "Cd", "Se", "Mg", "Se", "Cd", "Se", "Mg", "Se", "Hg", "Se", "Mg", "Se", "Mg", "Se", "Cd", "Se", "Cd", "Se", "Mg", "Se", "Mg", "Se", "Hg", "Se", "Mg", "Se", "Cd", "Se", "Mg", "Se", "Mg", "Se", "Cd", "Se", "Mg", "Se", "Cd", "Se", "Mg", "Se", "Hg", "Se", "Mg", "Se", "Mg", "Se"], "positions_A": [[8.612, -0.032, 1.152], [8.61, 1.614, 3.204], [2.15, 3.155, 3.187], [2.148, 4.571, 0.976], [8.606, 0.092, 5.36], [8.606, 1.611, 7.516], [2.152, 3.131, 7.518], [2.151, 4.647, 5.363], [8.608, 0.091, 9.669], [8.609, 1.604, 11.826], [2.151, 3.134, 11.825], [2.15, 4.654, 9.671], [8.608, 0.105, 14.0], [8.61, 1.595, 16.155], [2.187, 3.042, 16.059], [2.166, 4.657, 13.981], [8.632, 6.089, 1.176], [8.607, 7.712, 3.235], [2.151, 9.24, 3.197], [2.153, 10.648, 0.988], [8.606, 6.171, 5.371], [8.607, 7.702, 7.513], [2.153, 9.221, 7.518], [2.152, 10.741, 5.367], [8.608, 6.179, 9.658], [8.608, 7.696, 11.808], [2.153, 9.222, 11.832], [2.151, 10.738, 9.675], [8.608, 6.156, 13.945], [8.606, 7.745, 16.035], [2.22, 9.145, 16.05], [2.165, 10.76, 13.98], [4.296, -0.03, 1.161], [4.298, 1.618, 3.21], [6.455, 3.138, 3.214], [6.457, 4.629, 1.058], [4.303, 0.093, 5.364], [4.303, 1.609, 7.52], [6.454, 3.131, 7.53], [6.454, 4.647, 5.378], [4.303, 0.088, 9.673], [4.304, 1.615, 11.82], [6.458, 3.132, 11.83], [6.457, 4.656, 9.679], [4.307, 0.133, 13.997], [4.305, 1.514, 16.224], [6.424, 3.044, 16.067], [6.444, 4.654, 13.985], [4.277, 6.083, 1.156], [4.301, 7.707, 3.22], [6.453, 9.241, 3.186], [6.451, 10.664, 0.987], [4.303, 6.172, 5.366], [4.303, 7.695, 7.519], [6.453, 9.221, 7.513], [6.453, 10.738, 5.36], [4.303, 6.176, 9.674], [4.304, 7.697, 11.829], [6.455, 9.221, 11.821], [6.456, 10.74, 9.669], [4.306, 6.204, 14.001], [4.306, 7.586, 16.232], [6.387, 9.151, 16.042], [6.447, 10.759, 13.967], [0.014, 12.162, 18.206], [0.002, 1.388, 20.472], [2.16, 2.925, 20.404], [2.19, 4.528, 18.277], [0.014, 12.028, 22.526], [0.052, 1.455, 24.543], [2.161, 2.932, 24.582], [2.216, 4.494, 22.55], [0.016, 6.19, 18.052], [0.064, 7.573, 20.39], [2.155, 9.061, 20.405], [2.195, 10.584, 18.309], [0.018, 5.987, 22.506], [0.007, 7.663, 24.571], [2.184, 9.044, 24.572], [2.156, 10.571, 22.492], [4.291, 12.102, 18.29], [4.303, 1.344, 20.421], [6.448, 2.918, 20.381], [6.429, 4.545, 18.272], [4.279, 12.049, 22.524], [4.233, 1.396, 24.598], [6.429, 2.912, 24.567], [6.395, 4.549, 22.475], [4.305, 6.018, 18.319], [4.208, 7.497, 20.421], [6.432, 9.01, 20.437], [6.414, 10.629, 18.257], [4.288, 6.024, 22.526], [4.303, 7.553, 24.595], [6.429, 9.024, 24.581], [6.44, 10.639, 22.58], [0.027, 12.043, 26.679], [0.008, 1.397, 28.854], [2.18, 2.931, 28.787], [2.237, 4.475, 26.633], [0.014, 12.036, 30.912], [0.04, 1.457, 32.952], [2.152, 2.955, 32.981], [2.216, 4.495, 30.935], [0.028, 6.0, 26.676], [0.059, 7.605, 28.824], [2.174, 9.073, 28.782], [2.22, 10.526, 26.674], [0.017, 5.985, 30.918], [0.004, 7.641, 33.025], [2.164, 9.08, 32.959], [2.155, 10.581, 30.869], [4.287, 12.066, 26.679], [4.308, 1.33, 28.802], [6.441, 2.921, 28.785], [6.394, 4.527, 26.678], [4.288, 12.044, 30.912], [4.258, 1.452, 32.958], [6.451, 3.011, 33.056], [6.403, 4.547, 30.877], [4.298, 6.035, 26.677], [4.21, 7.489, 28.801], [6.404, 9.048, 28.79], [6.4, 10.596, 26.609], [4.297, 6.011, 30.9], [4.299, 7.594, 32.955], [6.442, 9.063, 32.985], [6.449, 10.638, 30.963]]}, "run_times": ["r²SCAN+rVV10 relaxation of a strained layer in VASP, 2 runs (4 to 32 atoms): 54 to 3,180 s each on 16 vCPUs (AMD EPYC, Intel Xeon).", "r²SCAN and HSE06 levels of a strained layer in VASP, 2 runs (4 to 32 atoms): 94 to 2,019 s each on 16 vCPUs (AMD EPYC, Intel Xeon).", "r²SCAN levels of a strained layer, without and with spin–orbit coupling, in VASP, 2 runs (4 to 32 atoms): 46 to 424 s each on 16 vCPUs (AMD EPYC).", "r²SCAN relaxation of the superlattice in VASP (128 atoms): 3,408 s on 60 vCPUs (AMD EPYC)."]}